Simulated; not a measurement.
{"formula": "PrTbH2Br4", "space_group": "P-6m2", "property": "refractive index and optical absorption", "method": {"name": "r²SCAN+rVV10 by independent particles, moved to HSE06's gap, without excitons, local fields, phonons or spin–orbit coupling", "program": "our DFT code", "known_error": "We have no test with 4f electrons held in the core, and in our tests on 54 other crystals with direct gaps over 1.2 eV, it missed the refractive index measured below the gap by 3% on average."}, "notes": ["Local fields would lower the index and the absorption most for light polarised perpendicular to its layers. In our tests on four layered semiconductors, that index less the one within the layers was 0.2 to 0.6 too high, so a large birefringence may be half the real one, and a small one many times too small or of the wrong sign. The 4f electrons of Pr and Tb are held in the core, so every transition from or to them is missing, and the real crystal can absorb light below these onsets.", "The onsets rest on HSE06's gap, which is too narrow in such halides, and leave out excitons, which lower a real edge and so take back part of that error. In our tests on five, that gap lay from 1.5 eV under the measured edge of absorption to 0.3 above it.", "Coordinates of k are in the reciprocal axes of the conventional cell.", "The remaining notes are on the crystal's structure and ground state.", "Pr and Tb are calculated as trivalent, with their 4f electrons held in the core, so those moments and levels are left out. Their PAW files are pslibrary's, regenerated with an added f projector that was set by agreement with VASP.", "The gap in r²SCAN+rVV10 is usually too narrow, but the 4f levels that are left out, above all Pr's and Tb's, can really lie inside a wide gap, and make the real one narrower still."], "values": {"refractive_index_at_long_wavelengths": 2.08, "electronic_permittivity": 4.33, "refractive_index_at_589_nm": 2.14, "refractive_index_at_589_nm_by_polarisation": {"across c": 2.18, "along c": 2.08}, "birefringence_at_long_wavelengths": 0.087, "birefringence_at_589_nm": 0.103, "abbe_number": 24, "onset_of_direct_absorption_at_1_per_μm_eV": 4.49, "onset_above_band_gap_eV": 0.07, "onset_of_direct_absorption_at_10_per_μm_eV": 4.88, "direct_absorption_at_589_nm_per_μm": 0, "efficiency_of_an_ideal_solar_cell_0.5_μm_thick_by_direct_absorption_percent": 0.0}, "structure": {"cell": {"a": 3.923, "c": 14.005}, "sites": [["Pr", "1a", 0, 0, 0], ["Tb", "1b", 0, 0, 0.5], ["H", "1c", "1/3", "2/3", 0], ["H", "1f", "2/3", "1/3", 0.5], ["Br", "2h", "1/3", "2/3", 0.3658], ["Br", "2i", "2/3", "1/3", 0.1423]], "relaxed_in": "r²SCAN+rVV10", "starting_structure": "a calculated one from the Open Quantum Materials Database"}, "ground_state": {"method": "r²SCAN+rVV10", "program": "our DFT code", "energy_above_hull_meV_per_atom": 10, "magnetic_order_without_4f_moments": "none"}, "notes_on_the_results": {"notes": ["Every transition is moved up by 0.56 eV, which makes the least direct gap 4.49 eV, as in HSE06. The band gap in HSE06 is 4.42 eV, and without phonons nothing is absorbed between the two.", "The transition across r²SCAN+rVV10's least direct gap, at a point near k = (0.06, 0, 0), is weak: its Kane energy 2|p|²/m is 0.39 eV, as a mean over polarisations (0.59 across c and 0.00 along c). The first transition at that point whose mean Kane energy is 1 eV or more lies 0.07 eV higher.", "Up to 11 eV, the mean ε₂, smoothed by 0.1 eV, has peaks of 3.0 at 5.1 eV and 9.0 at 7.9 eV."]}, "run_times": {"this_property": ["Our DFT code, HSE06 single point with band energies (8 atoms, 50 k-points, bands at 2 k-points): 36 s on 16 vCPUs (Intel Xeon).", "Our DFT code, r²SCAN+rVV10 single point with independent-particle optics (8 atoms, 98 k-points, 72 bands, k·p interpolation between the k-points): 46 s on 4 vCPUs (Intel Xeon).", "Our DFT code, r²SCAN+rVV10 single point with independent-particle optics (8 atoms, 98 k-points, 1 k-point for the optics, 29 empty bands): 24 s on 4 vCPUs (Intel Xeon).", "Together these used 14 vCPU-minutes."]}}